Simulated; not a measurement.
{"series": "Guests put into the same voids of amorphous TaB₂, in which only the guest changes", "guest": "Pd", "host": "amorphous TaB₂", "what": "One extra Pd atom, put in turn into each cell's roomiest void and the roomiest that lies 4.5 Å or more from that, and the lowest way that was found out of the place in which it comes to rest. That can be the site of a host atom, which it has pushed away. These are single hops, often uphill or with neighbours moving too, and not a path across the film.", "method": "Plane-wave PAW DFT in our DFT code, in neutral cells at the host's own lattice, with a Gaussian smearing of 0.1 eV and no vibrational terms. r²SCAN relaxed the atoms to about 0.025 eV/Å, and ran climbing-image elastic bands to 0.06, at the one k-point (¼, ¼, ¼) and without the program's default test that a top has only one unstable direction. Its energies are single points with a search for lower electronic states, on a shifted 2×2×2 mesh, with a smooth cutoff centred on 510 eV, and are extrapolated to no smearing. PBEsol and RPBE have the same structures, scaled to the host's volume in that functional, with no relaxation or search of their own, so a very low barrier can come out negative. They start from r²SCAN's state, or for a foreign guest from V to Ni afresh, with a moment on it.", "search": "The learned potential PET-MAD-S 1.6 let the guest fall, up to six times, to any lower state that it found within 2 Å or behind a barrier under 0.3 eV. It then pulled it in up to 16 directions until it rested in a well 2 Å or more away, and relaxed up to six of those paths. r²SCAN ran up to four of the lowest. From r²SCAN's start, another learned potential then made bands to up to 32 points around the guest, and r²SCAN ran up to three of the lowest. Where r²SCAN met a lower start, both searches proposed again from there, for up to six rounds in all. r²SCAN's lowest band from the last start that moves the guest 1.8 Å or more is given, with any that ends in a well preferred. In 1 of the voids a like guest's result pointed to a much lower path or site, so its path, or its whole structure with this guest in its place, was tried too, with more rounds from any lower start. ", "definitions": "The solution energy is the cell's with the guest, less the host's and that of an atom of the guest's element. Where the host relaxed to a lower state once the guest was taken out, that state is the reference (host_settled_by_eV). The barrier is the path's top over its start, and the top over the element is the sum of those two. Any settling of the glass along the path counts in its top and end. An element's reference is its crystal, relaxed in each functional: face-centred cubic Pd (μB an atom: 0.4 in r²SCAN, 0.2 in PBEsol, 0.4 in RPBE, though the real metal is no magnet). A rate is (kT/h) exp(−barrier/kT), with that prefactor assumed, for a guest that is already at the start. It ignores the hop back, and so is no rate of diffusion. Neighbours lie within 0.45 Å of the sum of the two covalent radii. Charges and volumes are Bader's, and are null where the program warned of unstable basins at or beside the guest, and for Be, whose charges proved erratic. Moments are Hirshfeld's, and in a host that is otherwise no magnet a small one on the cell alone may be an artefact. atoms_near lists those within 3.6 Å of the guest, by their x, y and z from it in Å. band is at the one k-point, and gives each image's distance of the guest from its start in Å, and its energy in eV. Of the other bands, an unfinished one was usually stopped as too high, so its top is no saddle, and one to no well ends under 0.05 eV below its top. band's_warnings are the program's own codes. estimated_change_at_a_relaxed_volume_eV comes from the pressures and the bulk modulus, and isn't included in any value.", "lab_check": "This missed its check. It rests on three loose measurements of Cu's activation energy, with a mark of 25% on average. The last probably includes the energy of solution, and our mean top over the element is 58% under it. We found no value that we could use for amorphous Ta–N, Ta–Si–N, Ti–Si–N, W–N or a carbide. In 32 scored cases in metallic glasses the same barrier was on average 53% off, and too low in all. So these single hops' barriers and rates shouldn't be taken for those of long-range diffusion. No solution energy was checked.", "known_errors": "Sites differ, so in nitrides and carbides a case's mean solution energy has a standard error of about 0.24 eV (34% of its typical size), and its mean barrier one of 0.23 eV (18%). In other hosts those are 0.16 eV (26%) and 0.18 eV (16%). A missed path leaves a barrier too high, and a missed site leaves a solution energy too high and usually its barrier too low. A settling of the glass that no run exposed counts as binding, and leaves a solution energy too low. The later rounds of the search lowered the first round's top by over 0.1 eV in 161 of 791 voids. In 5% of hops the motion across the top is chiefly the host's, so the barrier of the guest's own step may differ. In 15 cases, a search twice as hard from another seed moved 90 solution energies by a mean of 0.24 eV (31% of their mean size): 22 down and 14 up by over 0.1 eV, and at worst by 2.0. It moved 88 barriers by a mean of 0.29 eV (22% of their mean size): 22 down and 24 up by over 0.1 eV, and at worst by 2.5. It moved those 15 cases' mean barriers by a mean of 0.16 eV (12% of their mean size). Going from the one k-point to the mesh moved 1309 barriers of voids and vacancies by a mean of 0.05 eV (5% of their mean size), and a 3×3×3 mesh then moved 16 voids' barriers by a mean of 0.02 eV (1% of their mean size). VASP's r²SCAN, on the same structures, differed from 23 barriers by a mean of 0.005 eV (0.5% of their mean size). The test of a top's order left 13 voids' barriers unchanged, 12 of them in metallic glasses. Three more, in trial cells of nitrides, gave no comparison, as the repeat found a lower start. No larger cell was tried.", "the_host": {"cells": "3 periodic cells with no surface, chosen from four or five for a low energy and no strong Bragg peak, though so small a cell can be partly ordered or demixed. Learned potentials quenched them from the melt (NEP89, under 1 GPa, at about 40 K/ps). The learned PET-MAD-S 1.6 annealed each briefly and kept whichever of 520 or more local disturbances, swaps of unlike atoms among them, lowered it, and r²SCAN relaxed it to about zero stress. Such a glass can still settle further, and a deposited film can be more porous, less pure or crystalline.", "atoms_in_a_cell": {"B": 80, "Ta": 40}, "in_r²SCAN_without_spin": {"density_g_cm3": 11.28, "one_cell's_rough_bulk_modulus_GPa": 250, "states_at_the_Fermi_level_per_eV_and_atom": 0.24, "mean_Bader_charges_e": {"B": -0.72, "Ta": 1.44}}}, "over_the_voids": {"solution_energy_eV": {"count": 6, "mean": {"r²SCAN": 0.6, "PBEsol": 0.26, "RPBE": 0.55}, "r²SCAN's_range": [-0.61, 1.16], "r²SCAN's_standard_error": 0.26, "methods'_agreement_beyond_0.05_eV": {"on_each_member's_sign": {"agree": 6, "disagree": 0}, "on_each_pair's_order": {"agree": 12, "disagree": 1, "too_close_to_tell": 2}}}, "barrier_eV": {"count": 6, "mean": {"r²SCAN": 1.93, "PBEsol": 1.88, "RPBE": 1.78}, "r²SCAN's_range": [2.54], "r²SCAN's_standard_error": 0.18, "methods'_agreement_beyond_0.05_eV": {"on_each_member's_sign": {"agree": 6, "disagree": 0}, "on_each_pair's_order": {"agree": 13, "disagree": 0, "too_close_to_tell": 2}}}, "top_over_the_element_eV": {"count": 6, "mean": {"r²SCAN": 2.53, "PBEsol": 2.15, "RPBE": 2.33}, "r²SCAN's_range": [1.69, 3.36], "r²SCAN's_standard_error": 0.27, "methods'_agreement_beyond_0.05_eV": {"on_each_member's_sign": {"agree": 6, "disagree": 0}, "on_each_pair's_order": {"agree": 14, "disagree": 0, "too_close_to_tell": 1}}}}, "voids": [{"cell": 1, "solution_energy_eV": {"r²SCAN": 0.82, "PBEsol": 0.44, "RPBE": 0.74}, "barrier_eV": {"r²SCAN": 2.54, "PBEsol": 2.48, "RPBE": 2.37}, "top_over_the_element_eV": {"r²SCAN": 3.36, "PBEsol": 2.92, "RPBE": 3.1}, "end_over_start_eV": {"r²SCAN": 1.81, "PBEsol": 1.84, "RPBE": 1.73}, "log10_of_the_hop's_rate_per_s": {"100 °C": {"r²SCAN": -21.4, "PBEsol": -20.6, "RPBE": -19.1, "spread": 2.3}, "400 °C": {"r²SCAN": -5.8, "PBEsol": -5.4, "RPBE": -4.6, "spread": 1.2}}, "in_r²SCAN": {"start's_distance_from_the_void_Å": 1.3, "at_the_start": {"neighbours": {"B": {"count": 5, "shortest_Å": 2.07, "mean_Å": 2.18}, "Ta": {"count": 7, "shortest_Å": 2.58, "mean_Å": 2.99}}, "charge_e": -0.5, "volume_Å³": 14.5, "moment_μB": 0.0}, "host_atoms_displaced_over_1_Å_at_the_start": {}, "rise_in_the_cell's_pressure_on_insertion_GPa": 2.42, "estimated_change_at_a_relaxed_volume_eV": {"solution_energy": -0.08, "barrier": -0.05}, "at_the_top": {"neighbours": {"B": {"count": 4, "shortest_Å": 2.07, "mean_Å": 2.3}, "Ta": {"count": 5, "shortest_Å": 2.48, "mean_Å": 2.85}}, "charge_e": -0.45, "volume_Å³": 15.9, "moment_μB": 0.0}, "moving_most_across_the_top": "the guest", "at_the_end": {"neighbours": {"B": {"count": 6, "shortest_Å": 2.07, "mean_Å": 2.31}, "Ta": {"count": 5, "shortest_Å": 2.63, "mean_Å": 2.77}}, "charge_e": -0.58, "volume_Å³": 15.3, "moment_μB": 0.0}, "jump_Å": 2.54, "neighbours_left_behind": 7, "other_atoms_that_moved_over_1_Å": ["B 2.3"], "band": [[0.0, 0.0], [0.3, 0.89], [0.3, 2.12], [0.4, 1.59], [1.3, 2.4], [2.2, 1.86], [2.5, 1.75]], "other_bands'_tops_eV": ["2.58", "2.73 (unfinished)", "3.02 (unfinished)"], "moved_with_spin": false, "rise_in_the_cell's_pressure_from_start_to_top_GPa": 0.62}}, {"cell": 1, "doubts": ["Some of these results are doubtful; see the notes after them."], "solution_energy_eV": {"r²SCAN": 0.92, "PBEsol": 0.41, "RPBE": 0.83}, "barrier_eV": {"r²SCAN": 1.6, "PBEsol": 1.85, "RPBE": 1.57}, "top_over_the_element_eV": {"r²SCAN": 2.53, "PBEsol": 2.26, "RPBE": 2.4}, "end_over_start_eV": {"r²SCAN": 0.93, "PBEsol": 1.25, "RPBE": 0.94}, "log10_of_the_hop's_rate_per_s": {"100 °C": {"r²SCAN": -8.8, "PBEsol": -12.2, "RPBE": -8.3, "spread": 3.9}, "400 °C": {"r²SCAN": 1.1, "PBEsol": -0.7, "RPBE": 1.4, "spread": 2.1}}, "in_r²SCAN": {"start's_distance_from_the_void_Å": 0.7, "at_the_start": {"neighbours": {"B": {"count": 7, "shortest_Å": 2.04, "mean_Å": 2.24}, "Ta": {"count": 6, "shortest_Å": 2.82, "mean_Å": 2.95}}, "charge_e": -0.41, "volume_Å³": 14.2, "moment_μB": 0.0}, "host_atoms_displaced_over_1_Å_at_the_start": {"B": 1}, "rise_in_the_cell's_pressure_on_insertion_GPa": 1.87, "estimated_change_at_a_relaxed_volume_eV": {"solution_energy": -0.04, "barrier": -0.14}, "at_the_top": {"neighbours": {"B": {"count": 7, "shortest_Å": 2.06, "mean_Å": 2.27}, "Ta": {"count": 5, "shortest_Å": 2.62, "mean_Å": 2.87}}, "charge_e": -0.52, "volume_Å³": 14.6, "moment_μB": 0.0, "atoms_near": "B 1.15 -1.68 0.36; B -1.25 1.03 1.40; B -2.12 -0.36 0.29; B 2.03 -0.82 -0.73; B 0.82 0.78 -2.03; B -1.78 -0.14 -1.58; B 0.45 0.87 2.32; Ta -0.79 2.38 -0.78; Ta 2.11 1.82 -0.42; Ta -1.21 -1.50 2.10; Ta -1.47 -2.40 -0.92; B 1.17 -1.84 2.08; Ta 2.51 0.11 1.81; B 0.28 -3.04 0.70; B 0.68 -0.58 3.20; B -2.81 0.34 1.85; B -1.34 -1.20 -2.95; Ta -0.11 3.00 1.94; B -3.42 -0.76 -0.80"}, "moving_most_across_the_top": "B, 2.5 Å from the guest", "at_the_end": {"neighbours": {"B": {"count": 7, "shortest_Å": 2.08, "mean_Å": 2.24}, "Ta": {"count": 6, "shortest_Å": 2.51, "mean_Å": 2.78}}, "charge_e": -0.59, "volume_Å³": 13.4, "moment_μB": 0.0}, "jump_Å": 2.61, "neighbours_left_behind": 8, "other_atoms_that_moved_over_1_Å": ["B 1.4"], "band": [[0.0, 0.0], [0.2, 0.22], [0.7, 1.42], [1.3, 1.52], [1.5, 1.57], [1.6, 1.69], [1.6, 1.34], [1.9, 1.25], [2.5, 1.02], [2.6, 0.84]], "other_bands'_tops_eV": ["1.70", "2.63 (unfinished)", "3.23 (unfinished)"], "moved_with_spin": false, "rise_in_the_cell's_pressure_from_start_to_top_GPa": 1.75}, "notes_on_the_results": {"doubts": ["The motion across the top is chiefly that of other atoms, so the barrier of the hopping atom's own step may differ."]}}, {"cell": 2, "doubts": ["Some of these results are doubtful; see the notes after them."], "solution_energy_eV": {"r²SCAN": 1.16, "PBEsol": 0.77, "RPBE": 1.09}, "barrier_eV": {"r²SCAN": 2.04, "PBEsol": 2.01, "RPBE": 1.83}, "top_over_the_element_eV": {"r²SCAN": 3.2, "PBEsol": 2.78, "RPBE": 2.92}, "end_over_start_eV": {"r²SCAN": 0.53, "PBEsol": 0.65, "RPBE": 0.52}, "log10_of_the_hop's_rate_per_s": {"100 °C": {"r²SCAN": -14.7, "PBEsol": -14.3, "RPBE": -11.9, "spread": 2.8}, "400 °C": {"r²SCAN": -2.2, "PBEsol": -1.9, "RPBE": -0.6, "spread": 1.6}}, "host_settled_by_eV": {"r²SCAN": 0.56}, "in_r²SCAN": {"start's_distance_from_the_void_Å": 0.3, "at_the_start": {"neighbours": {"B": {"count": 7, "shortest_Å": 2.11, "mean_Å": 2.23}, "Ta": {"count": 5, "shortest_Å": 2.59, "mean_Å": 2.74}}, "charge_e": -0.69, "volume_Å³": 13.9, "moment_μB": 0.0}, "host_atoms_displaced_over_1_Å_at_the_start": {"B": 3}, "rise_in_the_cell's_pressure_on_insertion_GPa": 2.63, "estimated_change_at_a_relaxed_volume_eV": {"solution_energy": -0.15, "barrier": -0.09}, "at_the_top": {"neighbours": {"B": {"count": 5, "shortest_Å": 2.05, "mean_Å": 2.22}, "Ta": {"count": 6, "shortest_Å": 2.56, "mean_Å": 2.91}}, "charge_e": -0.57, "volume_Å³": 15.2, "moment_μB": 0.0}, "moving_most_across_the_top": "the guest", "at_the_end": {"neighbours": {"B": {"count": 4, "shortest_Å": 2.06, "mean_Å": 2.16}, "Ta": {"count": 5, "shortest_Å": 2.6, "mean_Å": 2.66}}, "charge_e": -0.87, "volume_Å³": 15.4, "moment_μB": 0.0}, "jump_Å": 2.16, "neighbours_left_behind": 7, "other_atoms_that_moved_over_1_Å": ["B 2.7", "B 1.3"], "band": [[0.0, 0.0], [0.1, 0.06], [0.5, 0.91], [1.4], [1.7, 1.44], [1.9, 1.39], [2.2, 0.78], [2.2, 1.24], [2.2, 0.9], [2.1, 0.77], [2.2, 0.44]], "other_bands'_tops_eV": ["1.77", "2.54", "2.10 (unfinished)", "2.31 (unfinished)", "4.08 (unfinished)", "4.16 (unfinished)"], "moved_with_spin": false, "rise_in_the_cell's_pressure_from_start_to_top_GPa": 0.85}, "notes_on_the_results": {"doubts": ["The host settled by 0.6 eV around this guest, so its cell is no longer quite the one that other guests met."]}}, {"cell": 2, "solution_energy_eV": {"r²SCAN": 0.85, "PBEsol": 0.68, "RPBE": 0.82}, "barrier_eV": {"r²SCAN": 1.65, "PBEsol": 1.52, "RPBE": 1.55}, "top_over_the_element_eV": {"r²SCAN": 2.5, "PBEsol": 2.2, "RPBE": 2.37}, "end_over_start_eV": {"r²SCAN": 0.55, "PBEsol": 0.43, "RPBE": 0.47}, "log10_of_the_hop's_rate_per_s": {"100 °C": {"r²SCAN": -9.3, "PBEsol": -7.6, "RPBE": -8.0, "spread": 1.7}, "400 °C": {"r²SCAN": 0.8, "PBEsol": 1.8, "RPBE": 1.6, "spread": 1.0}}, "host_settled_by_eV": {"r²SCAN": 0.06}, "in_r²SCAN": {"start's_distance_from_the_void_Å": 1.1, "at_the_start": {"neighbours": {"B": {"count": 5, "shortest_Å": 2.05, "mean_Å": 2.33}, "Ta": {"count": 7, "shortest_Å": 2.54, "mean_Å": 2.88}}, "charge_e": -0.67, "volume_Å³": 15.3, "moment_μB": 0.0}, "host_atoms_displaced_over_1_Å_at_the_start": {"B": 5}, "rise_in_the_cell's_pressure_on_insertion_GPa": 3.25, "estimated_change_at_a_relaxed_volume_eV": {"solution_energy": -0.23, "barrier": -0.03}, "at_the_top": {"neighbours": {"B": {"count": 5, "shortest_Å": 2.06, "mean_Å": 2.24}, "Ta": {"count": 5, "shortest_Å": 2.45, "mean_Å": 2.71}}, "charge_e": -0.68, "volume_Å³": 14.9, "moment_μB": 0.0}, "moving_most_across_the_top": "the guest", "at_the_end": {"neighbours": {"B": {"count": 5, "shortest_Å": 2.14, "mean_Å": 2.27}, "Ta": {"count": 7, "shortest_Å": 2.55, "mean_Å": 2.87}}, "charge_e": -0.58, "volume_Å³": 14.6, "moment_μB": 0.0}, "jump_Å": 2.32, "neighbours_left_behind": 6, "other_atoms_that_moved_over_1_Å": ["B 2.0", "B 1.8"], "band": [[0.0, 0.0], [0.3, 0.53], [0.8, 1.46], [1.3, 1.69], [1.7, 1.54], [1.9, 1.24], [2.0, 1.0], [2.0, 0.9], [2.2, 0.69], [2.3, 0.5]], "other_bands'_tops_eV": ["3.07", "2.35 (unfinished)", "2.65 (unfinished)", "2.73 (unfinished)", "2.76 (unfinished)", "2.78 (unfinished)"], "moved_with_spin": false, "rise_in_the_cell's_pressure_from_start_to_top_GPa": 0.22}}, {"cell": 3, "barrier_eV": {"PBEsol": 1.41, "RPBE": 1.26}, "end_over_start_eV": {"PBEsol": 0.2, "RPBE": -0.03}, "log10_of_the_hop's_rate_per_s": {"100 °C": {"r²SCAN": -6.4, "PBEsol": -6.2, "RPBE": -4.1, "spread": 2.3}, "400 °C": {"r²SCAN": 2.4, "PBEsol": 2.6, "RPBE": 3.7, "spread": 1.3}}, "in_r²SCAN": {"start's_distance_from_the_void_Å": 0.1, "at_the_start": {"neighbours": {"B": {"count": 7, "shortest_Å": 2.09, "mean_Å": 2.36}, "Ta": {"count": 6, "shortest_Å": 2.55, "mean_Å": 2.86}}, "charge_e": -0.54, "volume_Å³": 14.8, "moment_μB": 0.0}, "host_atoms_displaced_over_1_Å_at_the_start": {}, "rise_in_the_cell's_pressure_on_insertion_GPa": 2.21, "estimated_change_at_a_relaxed_volume_eV": {"solution_energy": -0.07, "barrier": -0.05}, "at_the_top": {"neighbours": {"B": {"count": 5, "shortest_Å": 2.17, "mean_Å": 2.32}, "Ta": {"count": 6, "shortest_Å": 2.6, "mean_Å": 2.88}}, "charge_e": -0.52, "volume_Å³": 16.2, "moment_μB": 0.0, "atoms_near": "B 0.45 0.45 2.07; B 1.93 -1.03 0.20; B -1.27 -1.00 -1.66; B -1.95 0.54 -1.15; Ta -1.48 1.69 1.30; Ta 0.26 0.54 -2.54; B 2.16 0.06 1.46; Ta 0.10 -2.52 -0.93; B 0.08 2.76 -0.49; Ta 1.09 -1.97 2.15; B 2.34 -1.61 -1.30; Ta 1.79 2.23 1.28; Ta -2.79 -1.42 -0.06; B -1.65 -1.88 2.44; B 2.28 -2.68 0.08; B 0.19 1.93 2.97; B -2.00 -0.21 -2.97"}, "moving_most_across_the_top": "the guest", "at_the_end": {"neighbours": {"B": {"count": 3, "shortest_Å": 2.05, "mean_Å": 2.11}, "Ta": {"count": 7, "shortest_Å": 2.62, "mean_Å": 2.75}}, "charge_e": -0.95, "volume_Å³": 15.5, "moment_μB": 0.0}, "jump_Å": 2.92, "neighbours_left_behind": 7, "other_atoms_that_moved_over_1_Å": ["B 2.5"], "band": [[0.0, 0.0], [0.3, 0.5], [0.3, 0.36], [0.3, 0.55], [0.6, 1.31], [1.1, 1.41], [1.5, 1.38], [1.9, 0.86], [2.3, 0.73], [2.8, 0.53], [2.9, -0.05]], "other_bands'_tops_eV": ["1.55", "1.56 (unfinished)", "1.75 (unfinished)", "1.86 (unfinished)"], "moved_with_spin": false, "rise_in_the_cell's_pressure_from_start_to_top_GPa": 0.68}}, {"cell": 3, "took_the_site_of_a_host_atom": "B", "solution_energy_eV": {"r²SCAN": -0.61, "PBEsol": -0.84, "RPBE": -0.64}, "barrier_eV": {"r²SCAN": 2.3, "PBEsol": 2.03, "RPBE": 2.11}, "top_over_the_element_eV": {"r²SCAN": 1.69, "PBEsol": 1.19, "RPBE": 1.47}, "end_over_start_eV": {"r²SCAN": 2.18, "PBEsol": 1.86, "RPBE": 1.97}, "log10_of_the_hop's_rate_per_s": {"100 °C": {"r²SCAN": -18.2, "PBEsol": -14.5, "RPBE": -15.6, "spread": 3.7}, "400 °C": {"r²SCAN": -4.1, "PBEsol": -2.1, "RPBE": -2.6, "spread": 2.0}}, "in_r²SCAN": {"start's_distance_from_the_void_Å": 2.4, "at_the_start": {"neighbours": {"B": {"count": 4, "shortest_Å": 2.18, "mean_Å": 2.32}, "Ta": {"count": 8, "shortest_Å": 2.66, "mean_Å": 2.95}}, "charge_e": -0.59, "volume_Å³": 15.7, "moment_μB": 0.0, "atoms_near": "B 1.54 1.36 -0.73; B 0.10 1.16 -2.04; B -0.33 -2.30 0.36; B -0.93 -0.19 -2.23; Ta -2.23 1.20 -0.83; Ta 0.58 -1.36 2.25; Ta 1.33 -1.98 -1.30; B -1.79 -1.88 1.01; B 2.43 0.06 -1.46; Ta 2.75 0.11 0.86; B -2.81 -0.64 0.38; Ta 0.71 2.39 1.55; Ta -1.84 1.00 2.22; Ta -1.93 -2.11 -1.31; B -1.37 2.87 0.58; B 1.53 0.68 2.78; Ta 0.21 3.31 -1.19"}, "host_atoms_displaced_over_1_Å_at_the_start": {"B": 5}, "rise_in_the_cell's_pressure_on_insertion_GPa": 3.16, "estimated_change_at_a_relaxed_volume_eV": {"solution_energy": -0.15, "barrier": 0.03}, "at_the_top": {"neighbours": {"B": {"count": 3, "shortest_Å": 2.12, "mean_Å": 2.25}, "Ta": {"count": 5, "shortest_Å": 2.5, "mean_Å": 2.72}}, "charge_e": -0.7, "volume_Å³": 17.2, "moment_μB": 0.0}, "moving_most_across_the_top": "the guest", "at_the_end": {"neighbours": {"B": {"count": 4, "shortest_Å": 2.11, "mean_Å": 2.22}, "Ta": {"count": 7, "shortest_Å": 2.52, "mean_Å": 2.94}}, "charge_e": -0.67, "volume_Å³": 17.1, "moment_μB": 0.0}, "jump_Å": 1.98, "neighbours_left_behind": 6, "other_atoms_that_moved_over_1_Å": ["B 2.8", "B 2.0"], "band": [[0.0, 0.0], [0.2, 0.92], [0.2, 1.13], [0.1, 1.38], [0.0, 1.67], [0.1, 1.92], [0.2, 1.78], [0.3, 1.38], [0.6, 1.6], [1.5, 2.18], [2.0, 2.09]], "other_bands'_tops_eV": ["2.69", "4.09", "4.00 (unfinished)"], "moved_with_spin": false, "rise_in_the_cell's_pressure_from_start_to_top_GPa": -0.32}}], "run_times": ["a search for paths on the learned potential PET-MAD-S 1.6 (121 atoms): 5,569 s on 16 vCPUs (AMD EPYC).", "r²SCAN relaxations and elastic bands in our DFT code, for a guest in a void, 19 runs (121 atoms): 28 to 105 s each on one H100.", "searches for saddles and their ends with a learned potential, and not DFT, 9 runs (121 atoms): 29 to 141 s each on one shared H100.", "searches for lower electronic states, and single points in r²SCAN, PBEsol and RPBE, in our DFT code, 8 runs (120 to 121 atoms): 26 to 84 s each on one H100.", "a search for paths on the learned potential PET-MAD-S 1.6, 3 runs (121 atoms): 1,475 to 2,529 s each on 4 vCPUs (Intel Xeon).", "r²SCAN relaxation of an element's crystal in our DFT code (1 atoms): 9 s on 8 vCPUs (AMD EPYC).", "PBEsol relaxation of an element's crystal in our DFT code (1 atoms): 9 s on 8 vCPUs (AMD EPYC).", "RPBE relaxation of an element's crystal in our DFT code (1 atoms): 8 s on 8 vCPUs (AMD EPYC).", "searches for lower electronic states, and single points in r²SCAN, PBEsol and RPBE, in our DFT code, 3 runs (120 atoms): 27 to 29 s each on one H200."]}